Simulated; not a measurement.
{"material": "amorphous Ge₄₇Se₃₁Te₂₂", "nominal_atomic_percent": {"Ge": 47.0, "Se": 31.0, "Te": 22.0}, "how_its_cells_were_made": "A learned potential (a NEP) cooled 6 melts of about 100 atoms (starting temperature 1200 K) at 0.7 K/ps, under 0.3 GPa, and another, PET-MAD, annealed them. VASP, in r²SCAN+rVV10 without spin, then relaxed each glass's atoms and volume at 0 K. The melts were cooled under a load, which was chosen to bring six trial glasses near their measured densities. So fast a quench leaves more disorder than a real glass has, and the composition may really crystallise or unmix.", "cell": "Number 6 of 6. One cell's values scatter about the glass's.", "atoms_in_the_cell": {"Ge": 47, "Se": 31, "Te": 22}, "structure": {"method": "A learned potential's quench, last relaxed in r²SCAN+rVV10 by our DFT code.", "cubic_cell_side_angstrom": 14.154, "positions_angstrom": {"Ge": [[3.43, 10.19, 9.39], [6.09, 9.3, 4.9], [7.95, 1.09, 13.17], [3.88, 3.56, 8.55], [11.39, 4.6, 4.82], [12.59, 13.71, 1.36], [4.23, 8.02, 13.8], [12.05, 8.48, 1.56], [1.31, 11.29, 6.86], [4.43, 0.04, 12.48], [7.7, 8.82, 13.19], [2.94, 1.22, 1.2], [5.1, 10.93, 0.44], [3.68, 11.83, 6.32], [12.22, 0.73, 13.02], [8.93, 7.27, 3.92], [7.38, 5.03, 13.56], [8.02, 3.97, 3.23], [0.97, 7.73, 7.48], [0.97, 6.29, 1.14], [9.57, 13.92, 11.62], [11.35, 5.77, 7.6], [4.98, 3.54, 6.28], [5.78, 13.32, 3.46], [10.04, 11.18, 3.16], [7.41, 2.72, 6.63], [2.64, 11.6, 13.56], [7.19, 6.99, 7.51], [9.46, 8.13, 9.6], [5.56, 4.98, 3.09], [1.0, 2.41, 11.63], [7.01, 12.92, 5.71], [13.72, 8.28, 9.56], [10.11, 1.06, 4.23], [7.36, 2.58, 9.89], [9.79, 13.95, 8.02], [0.33, 4.35, 8.5], [1.48, 13.53, 3.68], [0.79, 2.65, 1.49], [12.97, 0.73, 9.49], [0.72, 8.24, 12.04], [3.79, 0.15, 6.84], [8.18, 8.25, 1.49], [4.0, 3.85, 1.42], [14.08, 9.86, 1.38], [13.88, 2.1, 7.51], [11.37, 11.2, 10.36]], "Se": [[0.7, 13.44, 6.11], [10.55, 10.18, 0.84], [0.37, 5.65, 6.47], [8.38, 8.69, 5.89], [6.15, 3.24, 0.38], [7.28, 8.88, 9.18], [6.42, 0.52, 11.25], [13.87, 3.29, 13.57], [3.12, 12.62, 11.35], [2.99, 8.65, 11.31], [14.15, 0.02, 11.56], [5.58, 4.18, 10.1], [5.31, 13.5, 0.43], [4.72, 5.67, 5.25], [5.92, 11.04, 6.89], [2.33, 5.06, 9.59], [9.14, 5.86, 8.9], [8.9, 5.09, 5.3], [1.02, 4.67, 2.87], [0.98, 10.92, 9.17], [0.28, 10.61, 13.22], [12.12, 12.92, 8.37], [3.18, 2.05, 12.95], [7.57, 1.75, 4.27], [11.16, 12.56, 12.73], [9.34, 12.56, 5.93], [10.99, 1.58, 10.62], [3.63, 11.83, 3.91], [1.47, 13.39, 0.59], [6.48, 10.76, 12.55], [9.07, 6.04, 0.71]], "Te": [[12.71, 5.66, 9.99], [5.62, 7.41, 2.12], [10.11, 8.72, 12.02], [11.24, 2.94, 7.16], [1.98, 8.5, 2.16], [13.5, 11.74, 3.13], [8.86, 3.55, 12.02], [6.19, 6.88, 12.11], [13.28, 1.45, 3.21], [7.2, 10.96, 2.92], [0.14, 9.39, 5.62], [2.74, 1.21, 8.98], [10.56, 3.21, 2.49], [11.45, 9.09, 8.12], [11.63, 7.64, 3.99], [9.89, 13.63, 1.97], [8.79, 12.09, 9.86], [2.88, 5.64, 13.6], [3.51, 1.84, 4.88], [12.7, 6.43, 0.08], [3.53, 8.18, 7.51], [6.34, 0.43, 7.69]]}}, "density": {"method": "The volume that VASP's r²SCAN+rVV10 gave after the learned potential's quench.", "known_error": "It was about 4% under the measured density in 32 chalcogenide glasses and films.", "g_per_cm3": 5.08}, "thermal_conductivity": {"method": "Calculated by the harmonic theory of Allen and Feldman, in r²SCAN+rVV10 without spin, by our plane-wave PAW DFT code. That relaxed the cell's atoms again at its volume, to 0.003 eV/Å, and found its force constants by perturbation theory, at 300 eV and Γ. They were interpolated to 4×4×4 wavevectors, with the long-ranged forces of the Born charges. A mode's diffusivity sums its couplings to the others by the heat flux, and we gave that sum's delta function a Gaussian's standard deviation of 0.37 meV, which is four spacings of the lower half of the modes. The modes have Bose–Einstein statistics, and the structure is frozen at every temperature. Anharmonicity, the long free paths of sound waves, any electrons' heat and a film's interfaces are left out.", "known_error": "It usually reads low, and it failed its check on changes. For about 35 chalcogenide glasses and films at room temperature, it gave a median of about 0.75 of the measured value, and 0.6 to 1.15 for eight in ten. Most bulk selenides read about 0.7, as did Ge₂Sb₂Te₅, the best-measured film, while one laboratory's films and two Te-rich glasses mostly read high. It followed the changes among bulk Ge–Ga–Se glasses, but among like tellurides it did worse than assuming none. Other temperatures are unchecked, and many such glasses soften or crystallise below 600 K.", "at_300_k_w_per_m_k": 0.185, "along_x_y_and_z_at_300_k_w_per_m_k": [0.177, 0.207, 0.171], "by_temperature_w_per_m_k": {"100 K": 0.167, "150 K": 0.178, "200 K": 0.182, "250 K": 0.184, "300 K": 0.185, "400 K": 0.186, "500 K": 0.187, "600 K": 0.187}}, "dielectric_response": {"method": "Perturbation theory in r²SCAN+rVV10 by our DFT code, on one shifted k-point, with the ions' part from the harmonic modes at Γ. One soft mode can dominate that part in a cell.", "known_error": "These weren't checked against measurements, and defect levels in a quenched cell's gap can inflate them. In 99 chalcogenide cells the electronic constant was a median 6% above that of a method in VASP, and the static one 9%. In this cell, the program warned that the k-points may be too few for this response.", "electronic_dielectric_constant": 14.1, "static_dielectric_constant": 26.4, "mean_born_charges_e": {"Ge": 2.23, "Se": -2.2, "Te": -1.67}}, "run_times": ["r²SCAN+rVV10 relaxation, perturbation theory with a field and Allen–Feldman sums in our DFT code (100 atoms): 1,135 s on 16 vCPUs (AMD EPYC)."]}